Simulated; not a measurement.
{"formula": "Ag(O2)F2", "space_group": "C2/m", "property": "magnetic ground state among collinear orders", "method": {"name": "r²SCAN+rVV10", "program": "dft", "known_error": "On insulators without a U in our tests, it told rightly whether a magnet has a net moment or is an antiferromagnet in 124 of 135, missed measured ordered moments by 0.4 μB on average, and gave an order to 9 of 22 that really have none. Its competing phases and elements may have used any of our builds. Put on one zero, their energies agreed within 0.13 meV per atom in nine of ten, but about one magnetic run in fifty ended in another state."}, "notes": ["The moments are spins alone, and a site's is that within a sphere whose radius is about 0.4 of its atom's shortest bond.", "Without a U, the gap in r²SCAN+rVV10 of a compound with moments on an open d shell can be several times too narrow."], "caution": "Some of these results are doubtful; see the notes after them.", "values": {"magnetic_order": "antiferromagnetic", "kind_of_order_is_decided_in_this_method": true, "net_moment_μB_per_formula_unit": 0.0, "site_moments_μB": {"Ag": [0.54, -0.54], "O": [0.56, -0.56]}, "list_of_orders": [{"order": "the ground state's order (spins opposed in all of the Ag–Ag pairs at 3.22 Å, half at 3.81 Å and none at 6.55 Å)", "energy_meV_per_magnetic_atom": -30}, {"order": "spins opposed in half of the Ag–Ag pairs at 3.22 Å, 3/4 at 3.81 Å and none at 6.55 Å", "energy_meV_per_magnetic_atom": -25}, {"order": "spins opposed in half of the Ag–Ag pairs at 3.22 Å, 3/4 at 3.81 Å and all at 6.55 Å", "energy_meV_per_magnetic_atom": -21}, {"order": "spins opposed in half of the Ag–Ag pairs at 3.22 Å, 1/4 at 3.81 Å and none at 6.55 Å", "energy_meV_per_magnetic_atom": -17.2}, {"order": "parallel spins", "energy_meV_per_magnetic_atom": 0}]}, "structure": {"cell": {"a": 6.828, "b": 3.283, "c": 6.555, "beta": 88.46}, "sites": [["Ag", "2a", 0, 0, 0], ["O", "4i", 0.0723, 0, 0.5507], ["F", "4i", 0.3624, 0, 0.8627]], "relaxed_in": "r²SCAN+rVV10", "starting_structure": "a calculated one from the Alexandria database"}, "ground_state": {"method": "r²SCAN+rVV10", "program": "dft", "energy_above_hull_meV_per_atom": 58}, "notes_on_the_results": {"notes": ["By their coarse meshes of k-points, the list's energies can be several meV off.", "Spins are opposed in all of the Ag–Ag pairs at 3.28 Å and in half at 3.79 Å. The spins form alternating (110) layers, 3.0 Å apart.", "This is the lowest state found from 16 collinear starts. The list's distances and energies, per Ag, are from rougher runs with fewer k-points, on the structure relaxed from parallel spins. With the two compared states relaxed and with the full k-points, this state lies 42 meV per Ag below parallel spins. The list leaves out further states, from −16.2 up.", "In its magnetic order, a distortion strains the crystal by up to 0.5% and shifts atoms by up to 0.02 Å, which is averaged out in the structure that is given."]}}